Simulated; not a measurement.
{"formula": "Sr2InTiS5", "space_group": "Cmc2_1", "property": "dielectric response", "method": {"name": "r²SCAN finite displacements for the vibrations and the Born charges, by forces and Berry phases, and HSE06 perturbation theory for the electronic permittivity, at 0 K, in its magnetic order", "program": "dft", "known_error": "In our tests of this method on magnetic insulators in which HSE06 gave a value, most of them with a U, the electronic permittivity was typically 5% from the measured one (12 crystals, whose mean errors reached 10%), and the static one typically 7% (15, many measured at room temperature, whose mean errors reached 21%)."}, "notes": ["Perturbation theory here doesn't take r²SCAN with spin, so the electronic permittivity is HSE06's, on the same structure.", "The indices and the reflectance, at normal incidence, hold well below the gap and above the vibrations, and the polarisability is by Clausius and Mossotti's relation. A single permittivity is a mean over directions, and the single index and the reflectance follow from the mean electronic permittivity. The principal indices are listed lowest first, and the birefringence is their spread.", "Tensors have x along a and y in the plane of a and b, and a Born tensor is that of the atom at its site's listed position, with a row for each direction of the field. An element's sites are numbered in the structure's order.", "The listed frequencies are harmonic, at Γ and transverse, with each degenerate set given once. Stability away from Γ wasn't calculated.", "The static permittivity is for a cell that keeps its shape, so it leaves out any part from a piezoelectric strain.", "The remaining notes are on the crystal's structure and ground state.", "r²SCAN can choose the wrong magnetic order, or give one to a crystal that really has none."], "caution": "Some of these results are doubtful; see the notes after them.", "structure": {"cell": {"a": 3.955, "b": 17.092, "c": 12.392}, "sites": [["Sr", "4a", 0, 0.1154, 0], ["Sr", "4a", 0, 0.1392, 0.3812], ["In", "4a", 0, 0.4486, 0.2376], ["Ti", "4a", 0, 0.2192, 0.663], ["S", "4a", 0, 0.0578, 0.6225], ["S", "4a", 0, 0.2858, 0.0358], ["S", "4a", 0, 0.3076, 0.3033], ["S", "4a", 0, 0.3562, 0.683], ["S", "4a", 0, 0.4938, 0.9131]], "relaxed_in": "r²SCAN", "starting_structure": "a calculated one from the Alexandria database"}, "values": {"static_permittivity": 14.9, "electronic_permittivity": 5.58, "ionic_permittivity": 9.37, "refractive_index": 2.36, "principal_refractive_indices": [2.321, 2.356, 2.409], "birefringence": 0.088, "reflectance_below_the_gap": 0.164, "electronic_polarisability_Å3_per_formula_unit": 30.2, "static_permittivity_tensor": [[14.3, 0, 0], [0, 16.5, 0], [0, 0, 14.1]], "electronic_permittivity_tensor": [[5.8, 0, 0], [0, 5.55, 0], [0, 0, 5.39]], "born_charges_e": [{"site": "Sr1", "mean": 2.58, "tensor": [[2.29, 0, 0], [0, 2.74, 0.49], [0, 0.34, 2.72]]}, {"site": "Sr2", "mean": 2.68, "tensor": [[2.41, 0, 0], [0, 2.65, -0.51], [0, 0.04, 2.98]]}, {"site": "In", "mean": 2.83, "tensor": [[2.89, 0, 0], [0, 3.15, 0.21], [0, 0.33, 2.44]]}, {"site": "Ti", "mean": 3.0, "tensor": [[3.75, 0, 0], [0, 3.57, 0.08], [0, 0.03, 1.68]]}, {"site": "S1", "mean": -2.13, "tensor": [[-2.51, 0, 0], [0, -2.26, -0.1], [0, 0.04, -1.62]]}, {"site": "S2", "mean": -2.25, "tensor": [[-2.94, 0, 0], [0, -1.65, 0.06], [0, -0.05, -2.16]]}, {"site": "S3", "mean": -2.25, "tensor": [[-2.34, 0, 0], [0, -2.38, 0.03], [0, -0.06, -2.02]]}, {"site": "S4", "mean": -2.33, "tensor": [[-1.74, 0, 0], [0, -3.31, -0.07], [0, -0.22, -1.95]]}, {"site": "S5", "mean": -2.13, "tensor": [[-1.8, 0, 0], [0, -2.5, 0.04], [0, 0.19, -2.08]]}], "infrared_active_frequencies_cm-1": [56, 64, 68, 73, 77, 87, 91, 93, 96, 101, 101, 114, 117, 120, 124, 135, 150, 154, 160, 163, 167, 180, 181, 189, 208, 211, 228, 234, 241, 244, 258, 273, 274, 302, 306, 312, 313, 339, 345, 345, 359, 380], "permittivity_that_each_adds": [0.2, 0.5, 0.01, 0.05, 0.0, 0.16, 0.13, 0.24, 0.36, 0.17, 0.2, 0.32, 0.39, 1.17, 0.02, 0.63, 0.04, 0.69, 0.32, 0.1, 0.05, 0.95, 0.18, 0.03, 0.41, 0.0, 0.35, 0.27, 0.67, 0.01, 0.02, 0.04, 0.01, 0.1, 0.0, 0.02, 0.06, 0.11, 0.0, 0.29, 0.08, 0.0], "other_optical_frequencies_cm-1": [51, 71, 87, 104, 147, 173, 178, 245, 340], "highest_polar_longitudinal_frequency_cm-1": 389}, "ground_state": {"method": "r²SCAN", "program": "dft", "energy_above_hull_meV_per_atom": 58, "magnetic_order": "antiferromagnetic"}, "notes_on_the_results": {"notes": ["Of the 9.37 that the ions add to the mean permittivity, 1.17 comes from the vibration at 120 cm⁻¹ (kinetic energy 55% S, 30% Sr and 11% Ti) and 0.95 from that at 180 cm⁻¹ (81% S and 14% Sr). The lowest vibration that adds 0.1 or more is at 56 cm⁻¹ (64% In, 16% Sr and 15% S), and adds 0.20. The polar vibrations' mean frequency, weighted by what each adds and taken over inverse squares, is 121 cm⁻¹.", "The lowest optical vibration's kinetic energy is 33% Sr, 28% S, 27% In and 11% Ti, and the highest one's 76% S and 22% In.", "Where the gap without exact exchange is narrow or closed, as it is here, HSE06's electronic permittivity can be far off.", "For comparison, the crystal was relaxed again and calculated wholly in PBEsol, with a U of 4 eV on Ti. Its volume there is 3.3% smaller. Its gap on the k-mesh is then 1.76 eV. That gives a mean electronic permittivity of 6.63 and a static one of 16.8, with the lowest vibration at 50 cm⁻¹. That relaxation, and any run in PBEsol with phonons or Berry phases, count in this record's times, but not in its values.", "The remaining notes are on the crystal's structure and ground state.", "Without a U, the gap in r²SCAN of a compound with moments on an open d shell can be several times too narrow."]}, "run_times": {"this_property": ["r²SCAN finite-difference Γ-point phonons with their ground state (18 atoms, 120 k-points, spin-polarised): 50 min on 16 vCPUs (Intel Xeon).", "r²SCAN single point with Berry-phase polarisation, 37 runs (18 atoms, 300 k-points, spin-polarised): 38 s to 3.6 min each on 16 vCPUs, summing to 77 min.", "HSE06 single point (18 atoms, 20 k-points, spin-polarised): 46 s on 16 vCPUs (AMD EPYC).", "HSE06 DFPT permittivity and Born charges with their ground state (18 atoms, 20 k-points, further k-points of its own for the field's response, spin-polarised): 16 min on 32 vCPUs (Intel Xeon).", "PBEsol+U single point, 4 runs (18 atoms, spin-polarised): from 14 s (20 k-points, light settings) to 39 s (24 k-points) on 4 vCPUs (Intel Xeon), summing to 1.8 min.", "PBEsol+U single point (18 atoms, 120 k-points, spin-polarised): 96 s on 16 vCPUs (Intel Xeon).", "PBEsol+U search for the lowest filling of the orbitals, 2 runs (18 atoms, 10 k-points, spin-polarised, light settings): 49 s to 3.0 min each on 4 vCPUs (Intel Xeon).", "PBEsol+U relaxation (18 atoms, 24 k-points, spin-polarised, 8 steps): 2.5 min on 16 vCPUs (Intel Xeon).", "PBEsol+U single point with band energies, 2 runs (18 atoms, 120 k-points, spin-polarised): 33 s (bands at 6 k-points) and 2.9 min (bands at 62 k-points) on 16 vCPUs (Intel Xeon).", "PBEsol+U DFPT Γ-point phonons, permittivity and Born charges with their ground state (18 atoms, 81 k-points, spin-polarised): 3.7 h on 16 vCPUs (Intel Xeon).", "Together these used 104 vCPU-hours."]}}